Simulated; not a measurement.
{"formula": "CsRb2Ca2F7", "space_group": "I4/mmm", "property": "effective masses", "method": {"name": "r²SCAN without spin–orbit coupling or phonons, as the bare bands' conductivity masses, averaged over each edge's carriers at 300 K", "program": "The DFT code and BoltzTraP2 26.3.1", "known_error": "We have no test on bands as narrow as its holes', whose masses depend strongly on the functional, and whose real carriers often hop as small polarons, while in our tests the electrons' masses of 12 semiconductors were 8% off HSE06's."}, "notes": ["A carrier's mass is the harmonic mean over directions.", "The distance to the next band is the least at one k-point, among the states within 0.1 eV of the edge.", "Values are capped at 50 mₑ. A heavier mass is only rough, and the interpolation's noise can make it far too light.", "Coordinates of k are in the reciprocal axes of the conventional cell.", "The remaining notes are on the crystal's structure and ground state.", "The gap of a halide in r²SCAN is typically 25 to 35% too narrow, by our tests."], "structure": {"cell": {"a": 4.469, "c": 23.048}, "sites": [["Cs", "2a", 0, 0, 0], ["Rb", "4e", 0, 0, 0.1869], ["Ca", "4e", 0, 0, 0.4009], ["F", "2b", 0, 0, 0.5], ["F", "4e", 0, 0, 0.3047], ["F", "8g", 0, 0.5, 0.0992]], "relaxed_in": "r²SCAN", "starting_structure": "a calculated one from the Alexandria database"}, "values": {"electron_mass_mₑ": 0.6, "electron_masses_by_direction_mₑ": {"in the ab plane": 0.54, "along c": 0.8}, "electron_density_of_states_mass_mₑ": 0.59, "effective_density_of_conduction_states_at_300_K_per_cm3": 1.2e+19, "conduction_bottom_at": "Γ", "distance_to_the_next_conduction_band_eV": 1.26, "hole_mass_mₑ": 16, "hole_masses_by_direction_mₑ": {"in the ab plane": 12, "along c": "over 50"}, "hole_density_of_states_mass_mₑ": 16, "effective_density_of_valence_states_at_300_K_per_cm3": 1.7e+21, "valence_top_at": "zone-boundary point k = (0.5, 0.5, 0)", "distance_to_the_next_valence_band_eV": 0.0}, "ground_state": {"method": "r²SCAN", "program": "dft", "energy_above_hull_meV_per_atom": 4, "magnetic_order": "none"}, "notes_on_the_results": {"notes": ["Holes, whose edge lies at the zone-boundary point k = (0.5, 0.5, 0): 11.5 mₑ in the ab plane and 58 along c, with a harmonic mean of 15.7. Their density-of-states mass, with all bands and valleys, is 16.5 mₑ. At the edge's own wavevector, the next band lies 0.02 eV lower. Among the states within 0.1 eV of the edge, that vertical distance falls to zero."]}, "run_times": {"this_property": ["r²SCAN single point with band energies, 3 runs (12 atoms, 49 k-points): from 5 s (bands at 1 k-point) to 11 s (bands at 68 k-points) on 4 vCPUs (AMD EPYC), summing to 23 s.", "r²SCAN single point with band energies, 3 runs (12 atoms, 49 k-points): from 6 s (bands at 119 k-points) to 17 s (bands at 320 k-points) on 16 vCPUs, summing to 38 s.", "BoltzTraP2, band interpolation and Boltzmann transport (12 atoms, 11 bands, 177 irreducible k-points): 6 s on 4 vCPUs (Intel Xeon).", "Together these used 12 vCPU-minutes."]}}